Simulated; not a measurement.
{"formula": "K2TeS3", "space_group": "P2_1/c", "property": "Bader charges", "method": {"name": "r²SCAN+rVV10, with Bader's analysis of the density", "program": "our DFT code", "known_error": "In our tests on over 100 crystals, our DFT code's and VASP's mean charges of an element differed by 0.01 e in the median, and by about 0.3 e at most, in perchlorates, where our DFT code's match a calculation with all the electrons."}, "notes": ["Sites are numbered by element in the order of the structure's list, and are given only where an element's atoms differ by 0.05 e or more.", "A Bader charge is not an oxidation state: in a salt it's usually smaller, and in an alloy it also counts how the atoms share the space.", "Our own script averages the atoms' charges, and gives any maximum of the density on a bond between two like atoms of a non-metal or metalloid to those atoms.", "The values leave out spin–orbit coupling.", "The remaining notes are on the crystal's structure and ground state.", "The gap in r²SCAN+rVV10 is typically 20 to 30% too narrow, by our tests."], "structure": {"cell": {"a": 6.31, "b": 8.932, "c": 14.576, "beta": 115.59}, "sites": [["K", "4e", 0.0088, 0.1064, 0.2468], ["K", "4e", 0.3367, 0.6306, 0.584], ["Te", "4e", 0.285, 0.1741, 0.5795], ["S", "4e", 0.0762, 0.6351, 0.913], ["S", "4e", 0.1849, 0.1646, 0.9379], ["S", "4e", 0.4793, 0.1612, 0.2184]], "relaxed_in": "r²SCAN+rVV10", "starting_structure": "a measured one from the Crystallography Open Database"}, "values": {"mean_charges_e": {"K": 0.82, "Te": 1.19, "S": -0.94}, "charges_of_unlike_sites_e": {"S1": -0.91, "S2": -0.96, "S3": -0.96}, "mean_basin_volumes_Å3": {"K": 21.7, "Te": 28.7, "S": 37.5}}, "ground_state": {"method": "r²SCAN+rVV10", "program": "our DFT code", "energy_above_hull_meV_per_atom": 0, "magnetic_order": "none"}, "run_times": {"this_property": ["Our DFT code, r²SCAN+rVV10 single point with Bader charges (24 atoms, 48 k-points): 24 s on 16 vCPUs (AMD EPYC)."]}}